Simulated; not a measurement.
{"material": "In₂Se₃-tet on GeI₂", "family": "stacked monolayers of unlike semiconductors", "design": {"first": "GeI2", "second": "In2Se3-tet"}, "what": "The band offsets of one monolayer on another. The barrier for an electron is the second sheet's conduction edge less the first's, and for a hole the first's valence edge less the second's. Where a sheet's two faces are of different elements, the one named last faces the other sheet. A polar sheet's free structure may be given either way up. No sheet's stability was tested. Structures are Cartesian, in Å.", "method": "Each free sheet is relaxed in r²SCAN+rVV10 within its structure type, after a rough relaxation in PBEsol. Its band edges against the vacuum are HSE06's, with r²SCAN's shift by spin–orbit coupling. A slightly strained common cell, relaxed in r²SCAN+rVV10, adds the dipole that joining makes. It stands for a twisted or incommensurate stack, on which the spacing and binding depend. The sheets' mixing of states and screening of each other are left out, as are excitons, and an alloy is one ordered cell. All is in VASP, without spin polarisation.", "check_against_measurements": {"summary": "No barrier for electrons was scored against a measurement in this family. Five between dichalcogenides of Mo, W or Pt were missed by 0.07 eV on average (Baranowski 2017, Li 2021, Catanzaro 2023, Zhao 2024, Zhang 2025). The one that was found for another sheet, from MoS₂ into BN, is converted from two measurements for holes that disagree (Xing 2020, Huberich 2026), and the calculation is 1.3 eV under their mean. The barrier for holes failed its check, mostly through doubtful measurements that it missed by up to 2.8 eV, as from WSe₂ into SnS₂ (Zribi 2019). It was 0.4 to 0.5 eV too small into BN from three dichalcogenides (Ulstrup 2019, Sushko 2020, Magorrian 2022), and 0.4 too large from MoSe₂ into PbI₂ (Xiao 2020). From WS₂ into GaS it is 0.97 eV, against 0.58 for stoichiometric GaS and 0.92 for a sulphur-poor film (Lu 2021). The least change below is a guess from those misses. No binding energy was checked.", "properties": {"barrier for electrons": {"bar": "unchecked", "least_change_taken_as_resolved": "0.6 eV"}}, "failed": {"barrier for holes": "an error in a change of 1.12 eV, against a bar of 0.35 and 1.07 for predicting no change, mostly through three doubtful measurements among nine"}}, "caution": "Some of these results are doubtful; see the notes after them.", "first": {"name": "GeI2", "formula": "GeI2", "structure_type": "octahedra, like CdI₂", "edges_against_the_facing_vacuum_eV": {"r2SCAN": {"valence": -6.037, "conduction": -3.591}, "HSE06": {"valence": -6.323, "conduction": -3.517}, "HSE06_with_spin_orbit_shift": {"valence": -6.225, "conduction": -3.56}}, "edges_in_this_cell's_zone": ["0.31 Å⁻¹ from Γ", "Γ"], "gap_eV": 2.665, "least_direct_gap_eV": 3.06, "vacuum_rise_from_far_to_facing_side_eV": -0.0, "before_relaxing": {"symbols": ["I", "Ge", "I"], "cell": [[3.7037, 0.0, 0.0], [-1.85185, 3.207498, 0.0], [0.0, 0.0, 16.922763]], "positions": [[-0.0, 2.138332, 7.0], [0.0, 0.0, 8.461381], [1.85185, 1.069166, 9.922763]]}, "relaxed": {"symbols": ["I", "Ge", "I"], "cell": [[4.22701, 0.0, 0.0], [-2.113505, 3.660698, 0.0], [0.0, 0.0, 17.496438]], "positions": [[-0.0, 2.440465, 7.0], [-0.0, 0.0, 8.748219], [2.113505, 1.220233, 10.496438]]}}, "second": {"name": "In2Se3-tet", "formula": "In2Se3", "structure_type": "the polar α form, whose octahedral In is nearer the other sheet for oct, and whose tetrahedral In for tet", "edges_against_the_facing_vacuum_eV": {"r2SCAN": {"valence": -5.31, "conduction": -4.104}, "HSE06": {"valence": -5.556, "conduction": -3.999}, "HSE06_with_spin_orbit_shift": {"valence": -5.501, "conduction": -3.997}}, "edges_in_this_cell's_zone": ["Γ", "Γ"], "gap_eV": 1.504, "least_direct_gap_eV": 1.504, "vacuum_rise_from_far_to_facing_side_eV": -1.433, "before_relaxing": {"symbols": ["Se", "In", "Se", "In", "Se"], "cell": [[4.0348, 0.0, 0.0], [-2.0174, 3.494239, 0.0], [0.0, 0.0, 20.217328]], "positions": [[0.0, 0.0, 7.0], [0.0, 2.329493, 8.199109], [0.0, 2.329493, 10.819109], [2.0174, 1.164746, 12.018218], [0.0, 0.0, 13.217328]]}, "relaxed": {"symbols": ["Se", "In", "Se", "In", "Se"], "cell": [[4.032916, 0.0, 0.0], [-2.016458, 3.492607, 0.0], [0.0, 0.0, 20.744168]], "positions": [[0.0, 0.0, 7.0], [-0.0, 2.328405, 8.237844], [-0.0, 2.328405, 10.748834], [2.016458, 1.164202, 12.42927], [0.0, 0.0, 13.744168]]}}, "alignment": "type I, with both carriers lowest in In₂Se₃-tet", "barriers_from_first_into_second_eV": {"electron": -0.392, "hole": -0.768}, "stack": {"principal_strains": [[-0.0035, -0.0035], [0.0035, 0.0035]], "spacing_A": 3.644, "rigid_binding_meV_per_A2": 10.86, "rise_of_second_sheet_by_the_dipole_eV": 0.044, "before_relaxing": {"symbols": ["I", "Ge", "I", "I", "Ge", "I", "I", "Ge", "I", "I", "Ge", "I", "I", "Ge", "I", "I", "Ge", "I", "I", "Ge", "I", "I", "Ge", "I", "I", "Ge", "I", "I", "Ge", "I", "I", "Ge", "I", "I", "Ge", "I", "Se", "In", "Se", "In", "Se", "Se", "In", "Se", "In", "Se", "Se", "In", "Se", "In", "Se", "Se", "In", "Se", "In", "Se", "Se", "In", "Se", "In", "Se", "Se", "In", "Se", "In", "Se", "Se", "In", "Se", "In", "Se", "Se", "In", "Se", "In", "Se", "Se", "In", "Se", "In", "Se", "Se", "In", "Se", "In", "Se", "Se", "In", "Se", "In", "Se", "Se", "In", "Se", "In", "Se", "Se", "In", "Se", "In", "Se"], "cell": [[14.591927, 0.0, 0.0], [-7.295965, 12.63698, 0.0], [0.0, 0.0, 27.714606]], "positions": [[-1.215995, 10.530816, 7.0], [-3.647983, 10.530816, 8.748219], [-2.431988, 8.424653, 10.496438], [-1.215995, 6.31849, 7.0], [-3.647982, 6.31849, 8.748219], [-2.431988, 4.212327, 10.496438], [2.431987, 8.424653, 7.0], [-1e-06, 8.424653, 8.748219], [1.215994, 6.31849, 10.496438], [6.079968, 10.530816, 7.0], [3.647981, 10.530816, 8.748219], [4.863975, 8.424653, 10.496438], [2.431987, 4.212327, 7.0], [-0.0, 4.212327, 8.748219], [1.215994, 2.106163, 10.496438], [6.079969, 6.31849, 7.0], [3.647981, 6.31849, 8.748219], [4.863976, 4.212327, 10.496438], [-4.863977, 8.424653, 7.0], [7.295963, 8.424653, 8.748219], [8.511957, 6.31849, 10.496438], [2.431987, 0.0, 7.0], [0.0, 0.0, 8.748219], [-6.07997, 10.530816, 10.496438], [6.079969, 2.106163, 7.0], [3.647982, 2.106163, 8.748219], [4.863976, 0.0, 10.496438], [9.727951, 4.212327, 7.0], [7.295963, 4.212327, 8.748219], [8.511957, 2.106163, 10.496438], [9.727951, 0.0, 7.0], [7.295963, 0.0, 8.748219], [1.215993, 10.530816, 10.496438], [-1.215994, 2.106163, 7.0], [10.943945, 2.106163, 8.748219], [12.159939, 0.0, 10.496438], [12.095787, 3.086226, 13.970438], [10.412103, 1.4661, 15.208282], [10.412103, 1.4661, 17.719272], [9.850875, 3.734277, 19.399708], [12.095787, 3.086226, 20.714606], [9.289647, 6.002452, 13.970438], [7.605963, 4.382326, 15.208282], [7.605963, 4.382326, 17.719272], [7.044735, 6.650503, 19.399708], [9.289647, 6.002452, 20.714606], [8.167191, 2.114151, 13.970438], [6.483507, 0.494025, 15.208282], [6.483507, 0.494025, 17.719272], [5.92228, 2.762201, 19.399708], [8.167191, 2.114151, 20.714606], [6.483507, 8.918678, 13.970438], [4.799823, 7.298552, 15.208282], [4.799823, 7.298552, 17.719272], [4.238595, 9.566729, 19.399708], [6.483507, 8.918678, 20.714606], [5.361051, 5.030377, 13.970438], [3.677367, 3.410251, 15.208282], [3.677367, 3.410251, 17.719272], [3.116139, 5.678427, 19.399708], [5.361051, 5.030377, 20.714606], [4.238596, 1.142075, 13.970438], [-4.741053, 12.158929, 15.208282], [-4.741053, 12.158929, 17.719272], [1.993684, 1.790126, 19.399708], [4.238596, 1.142075, 20.714606], [3.677367, 11.834904, 13.970438], [1.993683, 10.214778, 15.208282], [1.993683, 10.214778, 17.719272], [1.432455, 12.482955, 19.399708], [3.677367, 11.834904, 20.714606], [2.554911, 7.946603, 13.970438], [0.871227, 6.326477, 15.208282], [0.871227, 6.326477, 17.719272], [0.309999, 8.594653, 19.399708], [2.554911, 7.946603, 20.714606], [1.432456, 4.058301, 13.970438], [-0.251228, 2.438176, 15.208282], [-0.251228, 2.438176, 17.719272], [-0.812456, 4.706352, 19.399708], [1.432456, 4.058301, 20.714606], [0.31, 0.17, 13.970438], [5.922278, 11.186854, 15.208282], [5.922278, 11.186854, 17.719272], [12.657015, 0.81805, 19.399708], [0.31, 0.17, 20.714606], [-0.251229, 10.862829, 13.970438], [-1.934913, 9.242703, 15.208282], [-1.934913, 9.242703, 17.719272], [-2.496141, 11.510879, 19.399708], [-0.251229, 10.862829, 20.714606], [-1.373685, 6.974527, 13.970438], [11.534558, 5.354402, 15.208282], [11.534558, 5.354402, 17.719272], [-3.618596, 7.622578, 19.399708], [-1.373685, 6.974527, 20.714606], [-4.179825, 9.890753, 13.970438], [8.728418, 8.270628, 15.208282], [8.728418, 8.270628, 17.719272], [8.167191, 10.538804, 19.399708], [-4.179825, 9.890753, 20.714606]]}, "relaxed": {"symbols": ["I", "Ge", "I", "I", "Ge", "I", "I", "Ge", "I", "I", "Ge", "I", "I", "Ge", "I", "I", "Ge", "I", "I", "Ge", "I", "I", "Ge", "I", "I", "Ge", "I", "I", "Ge", "I", "I", "Ge", "I", "I", "Ge", "I", "Se", "In", "Se", "In", "Se", "Se", "In", "Se", "In", "Se", "Se", "In", "Se", "In", "Se", "Se", "In", "Se", "In", "Se", "Se", "In", "Se", "In", "Se", "Se", "In", "Se", "In", "Se", "Se", "In", "Se", "In", "Se", "Se", "In", "Se", "In", "Se", "Se", "In", "Se", "In", "Se", "Se", "In", "Se", "In", "Se", "Se", "In", "Se", "In", "Se", "Se", "In", "Se", "In", "Se", "Se", "In", "Se", "In", "Se"], "cell": [[14.591927, 0.0, 0.0], [-7.295965, 12.63698, 0.0], [0.0, 0.0, 27.89199]], "positions": [[-1.215606, 10.530278, 7.002335], [-3.647472, 10.530663, 8.754652], [-2.433917, 8.428911, 10.520562], [-1.216856, 6.319284, 7.00323], [-3.645806, 6.317703, 8.751011], [-2.432568, 4.225916, 10.506415], [2.432463, 8.424336, 7.003416], [-9.9e-05, 8.424014, 8.755875], [1.213597, 6.317839, 10.523939], [6.08033, 10.532395, 7.000396], [3.64662, 10.529698, 8.754392], [4.858082, 8.421222, 10.51927], [2.432073, 4.211024, 7.00239], [0.000655, 4.21238, 8.754613], [1.216599, 2.104262, 10.522242], [6.077914, 6.318433, 7.001869], [3.647735, 6.319958, 8.753116], [4.857221, 4.200442, 10.501221], [9.726078, 8.425369, 7.000942], [7.296989, 8.424649, 8.753074], [8.499977, 6.322694, 10.497927], [2.431501, -0.001691, 7.0], [-0.000337, -0.000267, 8.754057], [-6.083369, 10.531401, 10.524389], [6.080268, 2.103809, 7.001594], [3.647321, 2.10833, 8.752489], [4.870556, -0.009808, 10.511518], [9.727858, 4.213843, 7.00184], [7.296419, 4.213146, 8.747144], [8.51919, 2.106037, 10.486022], [9.729792, 0.000534, 7.001914], [7.294402, -0.000638, 8.749601], [1.226161, 10.52893, 10.516224], [13.378038, 2.106583, 7.000929], [10.943277, 2.104503, 8.749568], [12.168235, 0.006283, 10.514861], [12.093948, 3.076874, 14.161721], [10.41531, 1.461803, 15.395021], [10.412212, 1.464795, 17.906457], [9.851259, 3.735314, 19.58334], [12.09603, 3.086345, 20.891418], [9.298246, 5.997772, 14.167085], [7.60519, 4.384751, 15.396664], [7.606838, 4.383776, 17.907125], [7.046256, 6.651683, 19.582587], [9.289275, 6.002838, 20.890278], [8.162921, 2.11423, 14.179365], [6.478202, 0.49149, 15.390972], [6.481581, 0.49425, 17.902669], [5.924462, 2.760817, 19.584175], [8.167329, 2.113922, 20.89199], [6.489667, 8.918202, 14.149749], [4.799261, 7.302497, 15.387979], [4.799212, 7.300208, 17.902099], [4.238964, 9.568286, 19.581], [6.48377, 8.919415, 20.891168], [5.365865, 5.037541, 14.165998], [3.671171, 3.413235, 15.390168], [3.67784, 3.412302, 17.903058], [3.116948, 5.678152, 19.584008], [5.361574, 5.030609, 20.891455], [4.233652, 1.151027, 14.157096], [-4.742805, 12.157622, 15.387254], [-4.741143, 12.15933, 17.901538], [1.993613, 1.790359, 19.581055], [4.237464, 1.142496, 20.891254], [3.670381, 11.829771, 14.155024], [1.992313, 10.213734, 15.389414], [1.991656, 10.214561, 17.902649], [1.429536, 12.482675, 19.582428], [3.676955, 11.835018, 20.890437], [2.555351, 7.950195, 14.146234], [0.871905, 6.329273, 15.385395], [0.870849, 6.325968, 17.900468], [0.310328, 8.591254, 19.580167], [2.554939, 7.948208, 20.890893], [1.431526, 4.060864, 14.148], [-0.250488, 2.435301, 15.386754], [-0.249493, 2.437186, 17.900884], [-0.811318, 4.705362, 19.581691], [1.431838, 4.057182, 20.890506], [0.307815, 0.168266, 14.145187], [5.92453, 11.185522, 15.384226], [5.922061, 11.186072, 17.898689], [12.655941, 0.818509, 19.582366], [0.31141, 0.170431, 20.889388], [-0.258075, 10.865575, 14.152994], [-1.933811, 9.243949, 15.387584], [-1.936195, 9.242054, 17.90186], [-2.495657, 11.511156, 19.583609], [-0.250345, 10.860771, 20.88995], [-1.371549, 6.971189, 14.148778], [-3.05356, 5.354047, 15.390664], [-3.054949, 5.353262, 17.903216], [-3.618081, 7.621312, 19.582569], [-1.373542, 6.974163, 20.891628], [-4.176709, 9.891391, 14.147993], [8.730842, 8.27237, 15.388147], [8.728947, 8.271448, 17.902083], [8.166837, 10.540319, 19.583562], [-4.179391, 9.890617, 20.890916]]}}, "notes_on_the_results": {"warnings": ["One barrier is too near zero for this method to settle the type of alignment."]}, "run_times": ["r²SCAN+rVV10 relaxation of a free sheet in VASP, on 8×8 k-points, 2 runs (3 to 5 atoms): 462 to 721 s each on 16 vCPUs (AMD EPYC).", "r²SCAN and HSE06 bands of a free sheet in VASP, on 12×12 k-points, 2 runs (3 to 5 atoms): 121 to 525 s each on 16 vCPUs (AMD EPYC, Intel Xeon).", "r²SCAN bands of a free sheet with spin–orbit coupling in VASP, on 24×24 k-points, 2 runs (3 to 5 atoms): 313 to 746 s each on 16 vCPUs (AMD EPYC).", "r²SCAN+rVV10 search for the stack's spacing in VASP, on 2×2 k-points (101 atoms): 14,470 s on 60 vCPUs (AMD EPYC).", "r²SCAN+rVV10 relaxation of the stack in VASP, on 2×2 k-points (101 atoms): 4,607 s on 60 vCPUs (Intel Xeon).", "r²SCAN+rVV10 energy and dipole of the stack in VASP, on 2×2 k-points (101 atoms): 1,942 s on 60 vCPUs (AMD EPYC).", "r²SCAN+rVV10 energy and dipole of the stack's lower sheet in VASP, on 2×2 k-points (36 atoms): 727 s on 60 vCPUs (Intel Xeon).", "r²SCAN+rVV10 energy and dipole of the stack's upper sheet in VASP, on 2×2 k-points (65 atoms): 1,257 s on 60 vCPUs (AMD EPYC)."]}